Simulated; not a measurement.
{"step": "ScCp2Cl* → Sc(cyclo[CCHCHCHCH])CpCl* + H*", "covered_by": "Sc*, 21 in the cell, or 10.3 a nm²", "abbreviations": {"Cp": "cyclopentadienyl, C5H5"}, "face": "Al₃Sc(111)", "about": "Part of a network of reactions for the thermal atomic layer deposition of Al3Sc on itself. The slab was cut from the crystal at rev-vdW-DF2's lattice (a = 4.094 Å), and is 7.3 Å thick, with its lowest 50% of atoms held and Al and Sc outermost. In rev-vdW-DF2 it had the lowest surface energy of 9 endings of 5 low-index faces that aren't polar, each in its smallest cell, at chemical potentials midway between those of the film's equilibria with its two neighbouring solids. In rev-vdW-DF2's tests of this slab with Cl, CO and an adatom, a finer k-mesh than the energies' moved an energy of adsorption by up to 0.03 eV (2.3%), a wider cell (where the site was the same) by 0.04 eV (2.8%), and more held layers by 0.11 eV (7.6%), where the percentages are of those energies' mean size.", "method": "Plane-wave PAW DFT in our DFT code. rev-vdW-DF2 made the structures and vibrations, from starts that learned potentials proposed, and r²SCAN+rVV10, optB88-vdW and RPBE are single points on those structures. optB88-vdW is close kin to rev-vdW-DF2, so their agreement shows little. RPBE has no dispersion, so it binds large fragments too weakly, to the slab and to each other. A star marks what is adsorbed. Energies are electronic, with no zero-point energy unless they say so. PET-MAD ran with D3 dispersion. The slab is Al84Sc28, with its lowest 56 atoms held, in a cell of 2.03 nm² by 27.5 Å, with a dipole correction. Its k-mesh is 2×2 shifted for structures and 2×2 shifted for energies, which are extrapolated from a Gaussian smearing of 0.2 eV. Each energy had a search for lower electronic states. rev-vdW-DF2's also tested for a magnet, and the other methods have spin only where it found one. But r²SCAN+rVV10, which favours magnets, was tried with spin on this layer in any case. In a bond or a structure the slab's atoms are marked (s) and the layer's (l), and z is from the slab's highest atom under the layer alone. Atoms count as bonded within 1.22 times the sum of their covalent radii plus 0.1 Å, and hollows of different stacking aren't told apart. Wavenumbers are with the slab held still, so by the reduced mass the stretch of a bond to one of its atoms is too low, by up to about half where that atom is much the lighter. The layer is held still too, so the stretch of a heavy atom's bond to one of its light atoms can be several times too low. The layer serves as the surface. Its atoms stay near their places in the lowest arrangement found in which all touch the slab, and none of the slab's moves by over about 1.8 Å. Each energy is taken against that layer alone. Whatever the equation names is added to the whole layer. Whether such a layer would form, or last at a process's temperature, isn't tested here. Each reactant and product is at its lowest found, in a cell of its own with the whole layer.", "the_layer_alone_in_rev-vdW-DF2": {"copies_by_their_bonds": {"Sc to 3 Al": 14, "Sc to 1 Sc": 7}, "contacts_of_bonding_length_between_copies": {"Sc–Sc": 63}}, "search": "The learned potential PET-MAD began 18 scans and 40 guesses with the bonds half made, and refined the lowest. DFT tried 2 of its lowest paths, and a lower one may exist. Moves between sites are taken to be faster than the step.", "known_errors": ["Against 15 barriers of small molecules on Ru, Rh, Ir and NiAl, derived from measurements (three are those of functionals that match molecular beams, one of them RPBE), the mean absolute error was 0.41 eV (46% of the mean size) in rev-vdW-DF2, 0.50 (55%) in r²SCAN+rVV10, 0.35 (39%) in optB88-vdW and 0.16 (18%) in RPBE. On average rev-vdW-DF2 put the 7 from the gas 0.56 eV (77%) too low, the 5 splittings on the surface 0.29 eV (31%) too low and the 3 recombinations 0.28 eV (22%) too high. In rev-vdW-DF2, 29 differences between them of over 0.2 eV (0.87 on average) were 58% off, and 86% had the right sign. So rev-vdW-DF2 missed our pass mark (0.2 eV and 25%, with differences under 50% off and 85% right in sign). RPBE met it. Trends between faces are barely tested. No measured case had a halogen, a precursor or a large ligand, or was on Mo or a silicide.", "In all 26 whole reactions that were checked against tabulated enthalpies (of metal halides, carbonyls and RuO₄), all four methods put the way from the gaseous precursor to the film too far uphill, by a mean 1.6 to 1.9 eV a molecule (47% to 57% of the mean size). Their spread doesn't show this error, and how it's shared among the steps is unknown.", "That check is of clean faces. Among spectators only two values were checked, water's binding among O on Ru and CO's barrier to burning among O on Rh (with 0.44 of a layer, against the measured 0.5), and the mean absolute error was 0.18 eV (20% of the mean size) in rev-vdW-DF2, 0.33 (37%) in r²SCAN+rVV10, 0.18 (21%) in optB88-vdW and 0.27 (30%) in RPBE. These are too few for a pass.", "A lower arrangement may exist. A fragment that is no step's reactant has seldom had such a start.", "Of 161 random states and tops on covered faces, a search twice as long from another seed found one lower by over 0.1 eV for 29 (18%), by 1.12 eV at most, and only a higher one for 25. It found one for 1 of the 2 that had none.", "In 14 random cases with no spin in the narrower cells, VASP's r²SCAN+rVV10 gave the saddles' heights over their two ends within 0.008 eV of this program's on average (1.0% of their mean size), and 0.04 eV at worst."], "outcome": "The top is a saddle that was converged on DFT's forces, with a negative curvature along its mode. DFT relaxations from its two sides gave the structures before and after it. Those could stop at 0.05 eV/Å, so either may be a shelf and no true minimum.", "top_above_the_reactants_eV": {"covered": {"rev-vdW-DF2": 0.13, "r²SCAN+rVV10": 0.13, "optB88-vdW": 0.17, "RPBE": 0.54, "range": "0.41 eV, 169% of their mean size (0.04 eV without RPBE)"}, "clean": {"rev-vdW-DF2": 0.59, "r²SCAN+rVV10": 0.58, "optB88-vdW": 0.68, "RPBE": 1.12}}, "top_above_the_free_molecule_eV": {"covered": {"rev-vdW-DF2": -3.18, "r²SCAN+rVV10": -3.24, "optB88-vdW": -3.24, "RPBE": -0.78, "range": "2.46 eV, 94% of their mean size (0.06 eV without RPBE)", "signs": "agree"}, "clean": {"rev-vdW-DF2": -0.81, "r²SCAN+rVV10": -0.83, "optB88-vdW": -0.83, "RPBE": 0.96}}, "rise_of_the_top_from_the_clean_face_eV": {"rev-vdW-DF2": -2.37, "r²SCAN+rVV10": -2.41, "optB88-vdW": -2.4, "RPBE": -1.73, "range": "0.68 eV, 31% of their mean size (0.04 eV without RPBE)", "signs": "agree"}, "rates": {"about": "By transition-state theory, at kT/h over the highest in free energy of the top and the two sides, with no tunnelling, diffusion or count of equivalent paths. Where two fragments meet, a constant is per site, and is to be multiplied by both coverages. The adsorbate's atoms vibrate harmonically on a rigid slab, with imaginary modes and those under 50 cm⁻¹ raised to that, which understates the entropy of what is loosely bound. They leave out the layer's own vibrations and the entropy of its arrangements. The products apart have no energy here, so no rise to them is counted.", "°C": [200, 300, 400], "forward": {"rev-vdW-DF2_zero_point_change_to_the_top_eV": -0.17, "rev-vdW-DF2_prefactor_over_the_top_at_300_°C_per_s": "1.1e+13", "log10_rate_constant_per_s": {"rev-vdW-DF2": [13.0, 13.1, 13.1], "r²SCAN+rVV10": [13.0, 13.1, 13.1], "optB88-vdW": [12.9, 13.0, 13.1], "RPBE": [9.1, 9.8, 10.4], "range": [3.9, 3.3, 2.7], "range_without_RPBE": [0.1, 0.1, 0.0]}}, "from_the_gas": {"about": "Of an ideal gas that is trapped at every collision, and then either leaves or takes this step, on 15 sites a nm².", "collisions_per_site_and_s_at_10_Pa": [5600.0, 5100.0, 4700.0], "log10_chance_per_collision": {"rev-vdW-DF2": [0.0, 0.0, 0.0], "r²SCAN+rVV10": [0.0, 0.0, 0.0], "optB88-vdW": [0.0, 0.0, 0.0], "RPBE": [0.0, 0.0, 0.0], "range": [0.0, 0.0, 0.0], "range_without_RPBE": [0.0, 0.0, 0.0]}}}, "in_rev-vdW-DF2": {"apart": {"ScCp2Cl*": "Sc to 4 Sc; C to 1 Sc (×3); H to 1 Sc (×3); C to 3 Sc; Cl to 3 Sc"}, "along_the_path": {"before": {"eV_against_the_top_on_the_structures_mesh": 0.0, "parting_C2–H3_Å": 1.26, "bonded": "Sc to 3 Sc; C to 3 Sc (×2); H to 2 Sc (×2); C to 2 Sc; H to 1 Sc; C to 1 Sc (×4); Cl to 3 Sc"}, "top": {"eV_against_the_top_on_the_structures_mesh": 0.0, "parting_C2–H3_Å": 1.33, "bonded": "Sc to 3 Sc; C to 3 Sc (×2); H to 2 Sc (×2); C to 2 Sc; H to 1 Sc; C to 1 Sc (×4); Cl to 3 Sc"}, "after": {"eV_against_the_top_on_the_structures_mesh": -1.37, "parting_C2–H3_Å": 2.78, "bonded": "Sc to 2 Sc; C to 3 Sc (×2); H to 4 Sc; C to 1 Sc (×5); H to 2 Sc; Cl to 2 Sc"}}, "at_the_top": {"bonds_to_the_slab_Å": {"Sc1–Sc(l)": [3.13, 3.22, 3.36], "C2–Sc(l)": [2.3, 2.31, 2.32], "H3–Sc(l)": [1.96], "H3–Sc(s)": [2.14], "C4–Sc(l)": [2.45, 2.48], "H5–Sc(l)": [2.29], "C6–Sc(l)": [2.48], "C8–Sc(l)": [2.51], "C10–Sc(l)": [2.3, 2.58, 2.7], "H11–Sc(l)": [2.2, 2.26], "C12–Sc(l)": [2.65], "C14–Sc(l)": [2.68], "Cl22–Sc(l)": [2.62, 2.64, 2.74]}, "own_bonds_Å": {"Sc1–C2": 2.51, "C2–H3": 1.33, "Sc1–C4": 2.34, "C2–C4": 1.51, "Sc1–C6": 2.42, "C4–C6": 1.45, "Sc1–C8": 2.42, "C6–C8": 1.44, "Sc1–C10": 2.54, "C2–C10": 1.5, "C8–C10": 1.47, "Sc1–C12": 2.5, "Sc1–C14": 2.5, "C12–C14": 1.43, "Sc1–C16": 2.47, "C14–C16": 1.43, "Sc1–C18": 2.46, "C16–C18": 1.41, "Sc1–C20": 2.46, "C12–C20": 1.42, "C18–C20": 1.42, "Sc1–Cl22": 2.88}, "bader_charge_e": "not given, as its basins were doubtful", "work_function_eV": {"the_layer_alone": 3.72, "with_it": 3.4}, "moment_of_the_cell_μB": 0.31, "wavenumbers_cm-1": "245i 56 68 77 89 116 122 139 145 151 171 180 236 254 268 319 331 370 383 428 530 548 584 593 662 707 716 718 755 760 781 797 802 834 835 859 894 921 991 996 1007 1014 1047 1053 1057 1068 1105 1204 1251 1269 1304 1333 1345 1347 1411 1419 1465 2453 2772 2938 2957 3115 3121 3125 3133 3143", "structure_Å": "Sc1 0.00 0.00 5.08; C2 -0.01 1.71 3.24; H3 -0.13 2.68 2.34; C4 -1.02 1.97 4.33; H5 -2.11 2.13 4.16; C6 -0.35 2.35 5.55; H7 -0.84 2.68 6.47; C8 1.07 2.16 5.38; H9 1.84 2.42 6.09; C10 1.30 1.87 3.96; H11 2.25 1.32 3.64; C12 -1.72 -1.68 5.75; H13 -2.62 -1.98 5.19; C14 -0.46 -2.36 5.79; H15 -0.18 -3.28 5.26; C16 0.34 -1.74 6.80; H17 1.35 -2.03 7.07; C18 -0.43 -0.71 7.39; H19 -0.10 -0.06 8.20; C20 -1.69 -0.66 6.74; H21 -2.50 0.03 6.95; Cl22 2.46 -1.22 4.21; Sc(l) -1.23 -2.32 3.22; Sc(l) -1.89 0.70 2.39; Sc(l) 1.14 0.02 2.16; Sc(l) 0.33 3.93 3.77; Sc(s) 0.10 3.33 0.31; Sc(l) 3.28 2.79 2.37; Sc(l) 2.31 -3.05 2.34; Sc(l) 4.65 -0.54 2.90"}}, "notes": ["ScCp2Cl* is bound differently on the clean face (Cl to 1 Sc), so the two faces' values are of unlike states.", "The two faces' tops are bound in unlike ways, so their difference includes a change of path."], "doubts": ["Some of these results are doubtful; see the notes after them."], "notes_on_the_results": {"doubts": ["ScCp2Cl* had the program's warning on its electronic state: unconfirmed state.", "In rev-vdW-DF2 2 of 4 starts of ScCp2Cl* didn't stay as they were. The lowest of those became Sc(cyclo[CCHCHCHCH])CpCl* + H*, 1.44 eV below the given state, which may be short-lived.", "On PET-MAD 64 of 112 starts of ScCp2Cl* broke up, so it may split as it lands. Its state is only the lowest that stayed whole.", "The top moves an atom of the slab or the layer by 1.05 Å, so it doesn't simply lie on the face as that was cut.", "The layer alone has a moment in r²SCAN+rVV10 that differs from rev-vdW-DF2's by over 2 μB, so that energy may include the slab's own magnetism."]}, "run_times": ["a search for a fragment's layers with the learned potential PET-MAD (147 atoms): 5,693 s on 16 vCPUs (Intel Xeon).", "anneals by molecular dynamics, and relaxations with a learned potential, and not DFT (133 atoms): 142 s on one shared H100.", "relaxations with a learned potential, and not DFT (133 atoms): 1 s on one shared H100.", "rev-vdW-DF2 relaxation of a slab in our DFT code, 5 runs (133 atoms): 232 to 1,219 s each on 16 vCPUs (AMD EPYC, Intel Xeon).", "rev-vdW-DF2 single point on a slab in our DFT code, with a search for lower electronic states, 4 runs (133 to 155 atoms): 81 to 927 s each on 16 vCPUs (Intel Xeon).", "a search for a fragment's poses with the learned potential PET-MAD (155 atoms): 2,652 s on 16 vCPUs (AMD EPYC).", "a search for a step's saddles with the learned potential PET-MAD (155 atoms): 2,389 s on 16 vCPUs (Intel Xeon).", "rev-vdW-DF2 search for a saddle and its ends in our DFT code, with the learned potential PET-MAD choosing the steps (155 atoms): 15,284 s on 16 vCPUs (Intel Xeon).", "r²SCAN+rVV10 single point on a slab in our DFT code, with a search for lower electronic states, 3 runs (133 to 155 atoms): 381 to 9,966 s each on 16 vCPUs (AMD EPYC, Intel Xeon).", "optB88-vdW single point on a slab in our DFT code, with a search for lower electronic states, 2 runs (133 to 155 atoms): 54 to 1,644 s each on 16 vCPUs (AMD EPYC, Intel Xeon).", "RPBE single point on a slab in our DFT code, with a search for lower electronic states, 2 runs (133 to 155 atoms): 66 to 3,919 s each on 16 vCPUs (Intel Xeon).", "rev-vdW-DF2 force constants of an adsorbate by finite differences in our DFT code, 4 runs (155 atoms): 2,951 to 9,295 s each on 16 vCPUs (Intel Xeon)."]}